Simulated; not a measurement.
{"formula": "Ba4As2Te", "space_group": "I4_1/amd", "property": "surface energy and band edges", "of": {"face": "(1 1 0)", "terminations": ["half a plane of Te, with 2 Ba at 1.36 Å beneath it as cut", "half a plane of Te, with 2 Ba at 1.36 Å beneath it as cut"]}, "method": {"name": "r²SCAN+rVV10 on a slab", "program": "dft"}, "notes": ["The cut leaves half of one plane on each side, and a face that ends in a whole plane can have very different values.", "The slab's two sides end in the same planes, but their atoms may lie differently, so its energy and stress are their means, and any pair of numbers has one for each.", "The slab is bare and stoichiometric. A learned potential (PET-OMat) chose its cut and starting positions, from which r²SCAN+rVV10 relaxed it, with its middle held.", "The values leave out spin–orbit coupling.", "The remaining notes are on the crystal's structure and ground state.", "Without spin–orbit coupling, a narrow gap in r²SCAN+rVV10 of a compound of Sb, Te, Hg or Tl can be too wide as well as too narrow."], "caution": "Some of these results are doubtful; see the notes after them.", "structure": {"origin_choice": 2, "cell": {"a": 10.544, "c": 10.757}, "sites": [["Ba", "16h", 0, 0.067, 0.7124], ["As", "8c", 0, 0, 0], ["Te", "4b", 0, 0.25, 0.375]], "relaxed_in": "r²SCAN+rVV10", "starting_structure": "a calculated one from the Alexandria database", "slab": {"atoms": 84, "thickness_A": 22.4, "surface_cell": {"a": 9.19, "b": 17.78, "gamma": 101.0}}}, "values": {"mean_surface_energy_J_per_m2": null, "ionisation_energy_eV": null, "electron_affinity_eV": null}, "ground_state": {"method": "r²SCAN+rVV10", "program": "dft", "energy_above_hull_meV_per_atom": 77, "magnetic_order": "none"}, "notes_on_the_results": {"notes": ["More than 3.5 Å below the face, neighbouring atoms move 1.5 Å against each other as the slab relaxes, so it may no longer be a piece of this crystal. So its figures are unreliable, and none is given as a value.", "The cut breaks 5.0 Ba–As (3.29 Å) and 2.5 Ba–Te (3.47 Å) bonds per nm², besides 2.5 Ba–Te (4.11 Å) contacts, for the two new faces together."], "on_the_method": {"known_error": "None applies, since it gives no value."}}, "run_times": {"this_property": ["The learned potential PET-OMat, first guess at the structure, which DFT may not use (14 atoms): 8 s on 4 vCPUs (AMD EPYC).", "The learned potential PET-OMat, screening and relaxations of candidate slabs, 3 runs (at most 128 atoms): from 64 s (1 face) to 8.1 min (12 faces) on 16 vCPUs, summing to 11 min.", "r²SCAN+rVV10 single point, 22 runs: from 22 s (28 atoms, 42 k-points) to 3.9 min (84 atoms, 18 k-points, cell with vacuum) on 16 vCPUs, summing to 34 min.", "r²SCAN+rVV10 single point, 3 runs (14 atoms): from 22 s (63 k-points) to 25 s (80 k-points) on 4 vCPUs (AMD EPYC), summing to 71 s.", "r²SCAN+rVV10 relaxation in a fixed cell, 8 runs (cell with vacuum): from 1.7 min (56 atoms, 8 k-points, 4 steps) to 14 min (84 atoms, 12 k-points, 17 steps) on 16 vCPUs, summing to 46 min.", "r²SCAN+rVV10 single point with band energies, 3 runs (84 atoms, cell with vacuum): from 5.3 min (18 k-points, bands at 9 k-points) to 13 min (8 k-points, bands at 14 k-points) on 16 vCPUs, summing to 24 min.", "r²SCAN+rVV10 single point with band energies, 2 runs (14 atoms, bands at 1 k-point): 11 s (3×3×3 k-mesh) and 14 s (32 k-points) on 4 vCPUs (AMD EPYC).", "HSE06 single point, 2 runs: 21 s (14 atoms, 3×3×3 k-mesh) and 3.1 min (56 atoms, 2 k-points, cell with vacuum) on 16 vCPUs (AMD EPYC).", "Together these used 32 vCPU-hours.", "These runs were for 6 cuts of its faces together."]}}